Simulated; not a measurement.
{"formula": "Zr2Br3Cl3", "space_group": "Pm", "property": "spin–orbit splittings at the band edges", "method": {"name": "r²SCAN with spin–orbit coupling", "program": "dft", "known_error": "In our tests on 11 semiconductors with no atom heavier than tellurium, r²SCAN's split-off energies were typically 5% under the measured ones (in Carrier and Wei, arXiv:cond-mat/0403409), while its gaps are usually too narrow, and its spin splittings have had only one test against measurement (Sakano et al., arXiv:1205.3005)."}, "notes": ["The bands, and so the gap, were made self-consistent with spin–orbit coupling, with no atom moved.", "Coordinates of k are in the reciprocal axes of the conventional cell."], "caution": "The crystal's structure or ground state is in some doubt; see the notes after the results.", "values": {"r²SCAN_gap_without_the_coupling_eV": 0.35, "r²SCAN_gap_with_the_coupling_eV": 0.34, "valence_top_at": "near k = (0, 0.5, 0.5)", "conduction_bottom_at": "zone-boundary point k = (0, 0, 0.5)", "valence_spin_splitting_meV": 0, "valence_spin_splitting_coefficient_α_eV_Å": "under 0.05", "conduction_spin_splitting_meV": 0, "conduction_spin_splitting_coefficient_α_eV_Å": "under 0.05"}, "structure": {"cell": {"a": 6.455, "b": 6.149, "c": 6.59, "beta": 118.59}, "sites": [["Zr", "2c", 0, 0.2614, 0], ["Br", "1a", 0.0131, 0, 0.6757], ["Br", "1a", 0.3319, 0, 0.3251], ["Br", "1b", 0.6597, 0.5, 0.6693], ["Cl", "1a", 0.6944, 0, 0.0087], ["Cl", "1b", 0.3202, 0.5, 0.0026], ["Cl", "1b", 0.9904, 0.5, 0.3094]], "relaxed_in": "r²SCAN+rVV10", "starting_structure": "a calculated one from the Open Quantum Materials Database"}, "ground_state": {"method": "r²SCAN+rVV10", "program": "dft", "energy_above_hull_meV_per_atom": 9, "magnetic_order": "none"}, "notes_on_the_results": {"notes": ["Without the coupling, neither edge is a threefold level that lies clear of the other bands, so no split-off energy is given.", "Spins at the valence edge: the band's two branches lie within 1 meV of each other. Near the zone-boundary point k = (0, 0.5, 0.5) they have no splitting that is linear in k, or one with a coefficient under 0.05 eV Å. The fit gives about 0.033, which is too small to be resolved here.", "Spins at the conduction edge: the band's two branches lie within 1 meV of each other. Near the zone-boundary point k = (0, 0, 0.5) they have no splitting that is linear in k, or one with a coefficient under 0.05 eV Å. The fit gives about 0.015, which is too small to be resolved here.", "The remaining notes are on the crystal's structure and ground state.", "In r²SCAN+rVV10, a gap as narrow as this crystal's is often half the real one, or less."]}, "run_times": {"this_property": ["r²SCAN single point, 2 runs (8 atoms): 9 s (48 k-points) and 25 s (180 k-points) on 4 vCPUs (Intel Xeon).", "r²SCAN single point with band energies (8 atoms, 5×5×5 k-mesh, bands at 174 k-points): 8 s on 16 vCPUs (AMD EPYC).", "r²SCAN single point with band energies, 2 runs (8 atoms, 5×5×5 k-mesh): 10 s (bands at 8 k-points) and 19 s (bands at 18 k-points) on 4 vCPUs (Intel Xeon).", "r²SCAN+SOC single point with band energies (8 atoms, 72 k-points, with a search for the band edges over many further k-points): 18 s on 16 vCPUs (AMD EPYC).", "Together these used 11 vCPU-minutes."]}}